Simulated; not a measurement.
{"formula": "CuHg2AlSe4", "space_group": "I-4", "property": "piezoelectric response", "method": {"name": "r²SCAN+rVV10, from the Berry phases and stresses of strained cells, the Born charges and the vibrations at Γ, at 0 K, with the response to a field in r²SCAN", "program": "dft", "known_error": "In our tests of r²SCAN on three crystals like wurtzite, d₃₃ was 2 to 20% from the measured one, and a soft crystal's coefficients, or those whose electrons' and atoms' parts largely cancel, can be much further off."}, "notes": ["The coefficients are the independent ones of one domain, in Voigt's notation, with x along a and y in the plane of a and b. e is for a held strain, and d for a free crystal.", "The values leave out spin–orbit coupling.", "The remaining notes are on the crystal's structure and ground state.", "The ground state's two gaps alone don't show whether spin–orbit coupling has inverted the bands.", "r²SCAN+rVV10 puts Cu's and Ag's filled d levels too high, so such a compound's gap is typically 0.6 to 1.1 eV too narrow, and can close."], "caution": "Some of these results are doubtful; see the notes after them.", "structure": {"cell": {"a": 5.885, "c": 11.475}, "sites": [["Cu", "2a", 0, 0, 0], ["Hg", "2b", 0, 0, 0.5], ["Hg", "2c", 0, 0.5, 0.25], ["Al", "2d", 0, 0.5, 0.75], ["Se", "8g", 0.21, 0.2506, 0.8758]], "relaxed_in": "r²SCAN+rVV10", "starting_structure": "a calculated one from the Alexandria database"}, "values": {"largest_longitudinal_e_C_per_m2": null, "largest_longitudinal_d_pC_per_N": null, "largest_shear_d_pC_per_N": null, "size_of_hydrostatic_d_pC_per_N": null, "largest_longitudinal_g_mV_m_per_N": null, "largest_thickness_coupling_k2_percent": null, "largest_shear_thickness_coupling_k2_percent": null, "largest_clamped_film_e31f_C_per_m2": null, "largest_harvesting_figure_GPa": null, "e_C_per_m2": null, "d_pC_per_N": null}, "ground_state": {"method": "r²SCAN+rVV10", "program": "dft", "energy_above_hull_meV_per_atom": 7, "magnetic_order": "none"}, "notes_on_the_results": {"notes": ["The numbers that follow are only as calculated, and are too unsure to count as results. In r²SCAN+rVV10 the least direct gap is only 0.15 eV, which is too small for us to rely on the response to a field. The response to a field didn't converge with the k-points. The DFT code puts the error of ε∞ at 11.", "Piezoelectric stress coefficients, with x along a and y in the plane of a and b: e₁₄ = −0.33, e₁₅ = 0.05, e₃₁ = 0.01 and e₃₆ = −0.34 C/m². Strain coefficients, for a free crystal, as calculated but too unsure to count: d₁₄ = −11.9, d₁₅ = 2.0, d₃₁ = 0.2 and d₃₆ = −11.9 pC/N.", "Elastic constants, with the atoms free and no field: C₁₁ = 80.1, C₁₂ = 55.6, C₁₃ = 54.9, C₃₃ = 75.6, C₄₄ = 27.7, C₆₆ = 28.4 and C₁₆ = −0.4 GPa.", "The longitudinal e is largest in size along (x, y, z) = (0.54, 0.61, 0.58), at −0.39 C/m². Of that, +0.94 comes from the electrons with the atoms held, and −1.33 from the atoms' shifts.", "A plate's most nearly longitudinal thickness vibration has a coupling k² of up to 0.9%, with the plate's normal along (x, y, z) = (0.54, 0.62, 0.57). Along it, the static permittivity with the cell held is 18.3, and the stiffness against stretching is 100 GPa. A shear thickness vibration's k² is up to 2.6%, with the normal along (x, y, z) = (0.65, 0.76, 0.00).", "In a film that its substrate holds in the plane, the transverse coefficient e₃₁,f, which is the charge on its faces for a stretch in the plane, is up to 0.39 C/m² in size, with the film's normal along (x, y, z) = (0.56, 0.60, 0.58). The harvesting figure e₃₁,f²/ε is up to 0.9 GPa, with the normal along (x, y, z) = (0.56, 0.60, 0.57), where the film's relative permittivity is 18.4.", "In size, the largest longitudinal d is 6.9 pC/N, along (x, y, z) = (0.54, 0.61, 0.58). The largest voltage coefficient g of a plate with electrodes on its faces, which is d over the free crystal's permittivity, both along its normal, is 41.8 mV m/N, along (x, y, z) = (0.55, 0.62, 0.56). The largest shear coefficient of any cut is 12.1 pC/N in size, with the field along (x, y, z) = (0.65, 0.76, 0.00), and the shear in a plane that contains the field. The crystal isn't polar, so an equal pressure on all sides gives no polarisation."]}, "run_times": {"this_property": ["r²SCAN+rVV10 finite-difference Γ-point phonons with their ground state (8 atoms, 200 k-points): 5.5 min on 16 vCPUs (AMD EPYC).", "r²SCAN DFPT permittivity and Born charges with their ground state (8 atoms, 200 k-points, 800-point k-mesh for the field's response in a reduced basis): 6.7 min on 16 vCPUs (AMD EPYC).", "r²SCAN DFPT permittivity and Born charges with their ground state (8 atoms, 800 k-points, 2,560-point k-mesh for the field's response in a reduced basis): 9.2 min on 32 vCPUs (AMD EPYC).", "r²SCAN+rVV10 single point with Berry-phase polarisation, 5 runs (8 atoms, 8×8×8 k-mesh): 48 s to 1.8 min each on 16 vCPUs (AMD EPYC), summing to 6.8 min.", "Together these used 10 vCPU-hours."]}}